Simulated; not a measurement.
{"formula": "CsLaTa2O7", "space_group": "P4/mmm", "property": "band gap", "method": {"name": "HSE06, without phonons or spin–orbit coupling, but for the values that name the coupling", "program": "dft", "known_error": "In our tests on 25 oxides of early transition metals to which it gave 2 to 4 eV, HSE06 missed the measured gap, mostly an edge of absorption, by 0.4 eV on average, and was usually too wide."}, "notes": ["The change that spin–orbit coupling makes to the gap is from HSE06 made self-consistent with it."], "structure": {"cell": {"a": 3.895, "c": 11.415}, "sites": [["Cs", "1a", 0, 0, 0], ["La", "1b", 0, 0, 0.5], ["Ta", "2h", 0.5, 0.5, 0.3013], ["O", "1d", 0.5, 0.5, 0.5], ["O", "2h", 0.5, 0.5, 0.1452], ["O", "4i", 0, 0.5, 0.3381]], "relaxed_in": "r²SCAN", "starting_structure": "a calculated one, made by putting other elements into a structure from the Materials Project or the Crystallography Open Database and relaxing it with the learned potential PET-OMat"}, "values": {"band_gap_eV": 3.83, "gap_type": "indirect", "valence_top_at": "M", "conduction_bottom_at": "Γ", "least_direct_gap_eV": 4.07, "least_direct_gap_at": "Γ", "band_gap_with_spin_orbit_eV": 3.84, "least_direct_gap_with_spin_orbit_eV": 4.02}, "ground_state": {"method": "r²SCAN", "program": "dft", "energy_above_hull_meV_per_atom": 3, "band_gap_eV": 2.82, "band_gap_with_spin_orbit_eV": 2.82, "magnetic_order": "none"}, "run_times": {"this_property": ["HSE06 single point with band energies, 2 runs (11 atoms): 6 s (18 k-points, bands at 1 k-point) and 12 s (50 k-points, bands at 5 k-points) on 16 vCPUs (AMD EPYC).", "HSE06+SOC single point with band energies (11 atoms, 18 k-points, bands at 1 k-point): 17 s on 16 vCPUs (AMD EPYC).", "Together these used 9.3 vCPU-minutes."]}}